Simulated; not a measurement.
{"formula": "Ba2Ti3O8", "space_group": "C2/m", "property": "spin–orbit splittings at the band edges", "method": {"name": "r²SCAN with spin–orbit coupling", "program": "dft", "known_error": "In our tests on 11 semiconductors with no atom heavier than tellurium, r²SCAN's split-off energies were typically 5% under the measured ones (in Carrier and Wei, arXiv:cond-mat/0403409), while its gaps are usually too narrow, and its spin splittings have had only one test against measurement (Sakano et al., arXiv:1205.3005)."}, "notes": ["The bands, and so the gap, were made self-consistent with spin–orbit coupling, with no atom moved.", "The crystal has an inversion, which with time reversal keeps every level twofold, so no band's spins are split.", "Coordinates of k are in the reciprocal axes of the conventional cell.", "The remaining notes are on the crystal's structure and ground state.", "In a wide-gap oxide of Ti, V, Nb, Ta, Mo or W, the gap in r²SCAN is typically 0 to 15% below the measured edge of absorption, by our tests."], "values": {"r²SCAN_gap_without_the_coupling_eV": 3.09, "r²SCAN_gap_with_the_coupling_eV": 3.09, "valence_top_at": "near k = (0, 0.29, 0)", "conduction_bottom_at": "Γ", "valence_spin_splitting_meV": 0, "valence_spin_splitting_coefficient_α_eV_Å": 0, "conduction_spin_splitting_meV": 0, "conduction_spin_splitting_coefficient_α_eV_Å": 0}, "structure": {"cell": {"a": 12.451, "b": 6.184, "c": 5.179, "beta": 109.71}, "sites": [["Ba", "4i", 0.2776, 0, 0.8266], ["Ti", "2a", 0, 0, 0], ["Ti", "4h", 0, 0.264, 0.5], ["O", "4i", 0.09, 0, 0.3957], ["O", "4i", 0.4026, 0, 0.5192], ["O", "8j", 0.0881, 0.2157, 0.8802]], "relaxed_in": "r²SCAN", "starting_structure": "a calculated one from the Alexandria database"}, "ground_state": {"method": "r²SCAN", "program": "dft", "energy_above_hull_meV_per_atom": 77, "magnetic_order": "none"}, "notes_on_the_results": {"notes": ["Without the coupling, neither edge is a threefold level that lies clear of the other bands, so no split-off energy is given."]}, "run_times": {"this_property": ["r²SCAN+SOC single point with band energies (13 atoms, 48 k-points, with a search for the band edges over many further k-points): 13 s on 16 vCPUs (AMD EPYC)."]}}